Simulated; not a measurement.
{"material": "amorphous Al₈₈Ti₁₂ oxide", "nominal_atomic_percent": {"Al": 34.38, "O": 60.94, "Ti": 4.69}, "how_its_cells_were_made": "The learned potential PET-MAD-S 1.6 cooled 6 melts of about 99 atoms (starting temperature 3000 to 3300 K) at 66 to 73 K/ps, with its pressure corrected to DFT's, to 45% of their starting temperature, and then to 300 K in a few ps. VASP, in r²SCAN+rVV10 without spin, then relaxed each glass's atoms and volume at 0 K. Springs kept the hot anions from pairing. So fast a quench leaves more disorder than a real glass has, and the composition may really crystallise or unmix.", "cell": "Number 6 of 6. One cell's values scatter about the glass's.", "atoms_in_the_cell": {"Al": 34, "O": 61, "Ti": 5}, "structure": {"method": "A learned potential's quench, last relaxed in r²SCAN+rVV10 by our DFT code.", "cubic_cell_side_angstrom": 10.335, "positions_angstrom": {"Al": [[5.88, 4.73, 1.45], [8.93, 5.37, 3.04], [8.62, 9.8, 4.24], [0.59, 2.81, 3.99], [4.27, 9.28, 1.59], [4.3, 4.21, 6.65], [0.8, 7.26, 8.0], [7.99, 2.83, 3.03], [3.78, 0.46, 9.47], [1.69, 1.37, 1.61], [9.23, 5.71, 5.84], [4.09, 7.35, 4.29], [9.93, 10.21, 6.92], [1.95, 4.35, 1.03], [0.32, 6.34, 0.31], [4.33, 3.33, 9.6], [3.58, 3.24, 3.44], [6.93, 2.1, 10.32], [2.49, 9.82, 7.13], [9.83, 8.33, 1.98], [3.57, 6.48, 10.2], [3.76, 7.2, 7.16], [7.28, 0.21, 1.91], [6.1, 6.63, 9.45], [1.29, 9.88, 4.23], [9.94, 2.95, 10.0], [8.44, 7.22, 8.38], [2.03, 8.73, 0.08], [6.88, 4.31, 7.55], [9.55, 2.91, 7.03], [6.55, 9.57, 9.5], [1.29, 6.65, 3.35], [7.36, 1.78, 5.5], [1.88, 2.21, 7.91]], "O": [[4.78, 4.35, 2.76], [7.91, 5.84, 4.51], [5.85, 0.71, 5.42], [3.24, 5.61, 6.69], [9.6, 3.57, 3.07], [4.84, 7.84, 5.89], [4.54, 7.02, 8.72], [3.85, 8.79, 3.33], [2.62, 6.44, 4.43], [5.69, 10.05, 2.5], [2.44, 9.68, 9.02], [8.85, 1.3, 6.63], [6.65, 2.54, 6.99], [0.39, 8.37, 0.53], [2.02, 3.86, 4.08], [7.47, 0.27, 0.15], [5.7, 3.41, 0.37], [4.95, 9.6, 10.23], [5.39, 6.18, 0.62], [1.63, 5.94, 1.77], [0.33, 2.89, 8.37], [2.78, 0.03, 1.13], [1.88, 6.93, 9.49], [8.25, 2.9, 9.52], [7.38, 4.6, 2.38], [1.17, 0.69, 7.2], [7.35, 8.76, 4.82], [8.19, 1.14, 4.02], [9.88, 8.66, 7.8], [5.62, 6.55, 3.9], [2.22, 8.06, 7.07], [3.93, 0.45, 7.51], [7.28, 1.96, 1.77], [2.54, 2.92, 1.86], [8.55, 4.31, 6.78], [8.21, 7.01, 6.63], [7.24, 5.67, 8.64], [5.96, 5.23, 6.18], [9.41, 6.61, 1.82], [3.35, 7.88, 0.93], [2.98, 2.12, 9.34], [8.61, 9.44, 2.49], [2.66, 3.33, 6.81], [7.14, 3.23, 4.51], [1.05, 1.13, 3.36], [0.35, 4.46, 0.28], [6.68, 9.93, 7.79], [9.83, 6.5, 9.08], [4.51, 3.66, 4.99], [2.74, 9.99, 5.25], [10.11, 9.73, 5.18], [7.25, 7.97, 9.49], [0.32, 1.7, 0.63], [10.32, 5.82, 4.26], [0.3, 3.26, 5.67], [0.54, 5.9, 6.71], [3.28, 4.7, 10.25], [5.44, 1.54, 9.25], [3.89, 1.49, 3.53], [5.08, 4.05, 8.19], [0.84, 8.41, 3.21]], "Ti": [[5.68, 0.98, 7.4], [1.77, 4.82, 5.76], [5.99, 4.68, 4.3], [4.52, 0.07, 4.25], [6.76, 7.22, 5.41]]}}, "density": {"method": "The volume that VASP's r²SCAN+rVV10 gave after the learned potential's quench.", "known_error": "It was 4% from the measured density (root mean square) in 45 oxide glasses and dense films.", "g_per_cm3": 3.21}, "thermal_conductivity": {"method": "Calculated by the harmonic theory of Allen and Feldman, in r²SCAN+rVV10 without spin, by our plane-wave PAW DFT code. That relaxed the cell's atoms again at its volume, to 0.003 eV/Å, and found its force constants by perturbation theory, at 500 eV and Γ. They were interpolated to 4×4×4 wavevectors, with the long-ranged forces of the Born charges. A mode's diffusivity sums its couplings to the others by the heat flux, and we gave that sum's delta function a Gaussian's standard deviation of 1.5 meV, which is four spacings of the lower half of the modes. The modes have Bose–Einstein statistics, and the structure is frozen at every temperature. Anharmonicity, the long free paths of sound waves, any electrons' heat and a film's interfaces are left out.", "known_error": "It usually reads low, and it failed its check on films. For about 55 bulk oxide glasses at room temperature, it gave a median 0.8 of the measured value, and 0.65 to 1.1 for eight in ten. About a quarter of those were measured as diffusivities, which we multiplied by our own heat capacities. For 19 oxide and nitride films the median was 0.8 too, but that range was 0.5 to 1.6, and it predicted the changes between one laboratory's films no better than assuming none. In–Zn and In–Ga–Zn oxides read 0.45 to 0.75, and no oxide of Hf or Zr could be checked. Other temperatures are nearly unchecked, and the cold values can be much lower still, as Si₃N₄'s was at 100 K.", "at_300_k_w_per_m_k": 1.45, "along_x_y_and_z_at_300_k_w_per_m_k": [1.56, 1.39, 1.39], "by_temperature_w_per_m_k": {"100 K": 0.545, "150 K": 0.872, "200 K": 1.13, "250 K": 1.31, "300 K": 1.45, "400 K": 1.63, "500 K": 1.73, "600 K": 1.79}}, "dielectric_response": {"method": "Perturbation theory in r²SCAN+rVV10 by our DFT code, on a shifted 2×2×2 mesh, with the ions' part from the harmonic modes at Γ. One soft mode can dominate that part in a cell.", "known_error": "These weren't themselves checked against measurements. In 356 oxide cells both constants were a median 2% above those of a method in VASP, whose static constant erred by about 25% against measured oxides. That one was 1.6 to 1.8 times too high for five of nine films with much La or Zr, and only 0.4 to 0.6 of the four highest measured constants, those of Nb₂O₅, SrTa₂O₆, LaLuO₃ and a bismuth borate.", "electronic_dielectric_constant": 3.09, "static_dielectric_constant": 11.4, "mean_born_charges_e": {"Al": 2.82, "O": -1.9, "Ti": 4.01}}, "run_times": ["r²SCAN+rVV10 relaxation, perturbation theory with a field and Allen–Feldman sums in our DFT code (100 atoms): 389 s on 16 vCPUs (AMD EPYC)."]}